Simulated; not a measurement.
{"formula": "AgPtIO6", "space_group": "P-31c", "property": "effective masses", "method": {"name": "r²SCAN without spin–orbit coupling or phonons, as the bare bands' conductivity masses, averaged over each edge's carriers at 300 K", "program": "The DFT code and BoltzTraP2 26.3.1"}, "notes": ["A carrier's mass is the harmonic mean over directions.", "The distance to the next band is the least at one k-point, among the states within 0.1 eV of the edge.", "Spin–orbit coupling on its heavy atoms can change the masses markedly.", "The remaining notes are on the crystal's structure and ground state.", "r²SCAN puts Cu's and Ag's filled d levels too high, so such a compound's gap is typically 0.8 to 1.5 eV too narrow, and can close."], "caution": "Some of these results are doubtful; see the notes after them.", "values": {"electron_mass_mₑ": 0.65, "electron_masses_by_direction_mₑ": {"in the ab plane": 0.71, "along c": 0.56}, "electron_density_of_states_mass_mₑ": 0.63, "effective_density_of_conduction_states_at_300_K_per_cm3": 1.3e+19, "conduction_bottom_at": "Γ", "distance_to_the_next_conduction_band_eV": 0.77, "hole_mass_mₑ": 2.0, "hole_masses_by_direction_mₑ": {"in the ab plane": 3.1, "along c": 1.2}, "hole_density_of_states_mass_mₑ": 4.0, "effective_density_of_valence_states_at_300_K_per_cm3": 2e+20, "valence_top_at": "Γ", "distance_to_the_next_valence_band_eV": 0.0}, "structure": {"cell": {"a": 5.199, "c": 10.242}, "sites": [["Ag", "2b", 0, 0, 0], ["Pt", "2c", "1/3", "2/3", 0.25], ["I", "2d", "2/3", "1/3", 0.25], ["O", "12i", 0.0125, 0.3709, 0.6461]], "relaxed_in": "r²SCAN", "starting_structure": "a calculated one from the Alexandria database"}, "ground_state": {"method": "r²SCAN", "program": "dft", "energy_above_hull_meV_per_atom": 8, "magnetic_order": "none"}, "notes_on_the_results": {"notes": ["Two bands meet at the valence top, to within 5 meV.", "The gap of these bands, 1.14 eV, is well under HSE06's with spin–orbit coupling, 2.10, so their edges may be other states than the real ones, or have other shapes."], "on_the_method": {"known_error": "These bands' gap is far from HSE06's, which our tests don't cover, and a light band's mass can then be off by a factor of two or more."}}, "run_times": {"this_property": ["r²SCAN single point with band energies, 2 runs (18 atoms, 48 k-points): 9 s (bands at 21 k-points) and 14 s (bands at 35 k-points) on 4 vCPUs (Intel Xeon).", "r²SCAN single point with band energies, 4 runs (18 atoms, 48 k-points): from 9 s (bands at 202 k-points) to 35 s (bands at 256 k-points) on 16 vCPUs, summing to 93 s.", "BoltzTraP2, band interpolation and Boltzmann transport (18 atoms, 5 bands, 490 irreducible k-points): 54 s on 4 vCPUs (Intel Xeon).", "Together these used 30 vCPU-minutes."]}}